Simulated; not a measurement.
{"formula": "LiBiCdF6", "space_group": "P-31c", "property": "orbital make-up of the electronic states", "method": {"name": "r²SCAN, with Löwdin's projections of the states", "program": "our DFT code", "known_error": "In our tests on 61 crystals, our DFT code and VASP agreed within 0.05 eV on a centre and 1 point on a share nine times in ten, but another choice of orbitals often changes a share by 10 to 60% of itself, and typically moves a centre by 0.1 eV, or by 0.3 for an early metal's d and 0.7 for a metal's p."}, "notes": ["Our DFT code projects the states on free atoms' orbitals, made orthogonal by Löwdin's method, and our own script averages over energy, so counts and shares are approximate.", "A shell's centre is the mean energy of the middle 80% of its filled states, over all its element's atoms, and its marks are the means around their 10% and 90% points. Its count includes its share of the bonds, so a formally empty shell has one too.", "What a shell has below the lowest energy that is counted, as in the 2s bands of N, O and F, is left out, so its count can be short.", "In our tests against measurement (in arXiv:1505.05245 and arXiv:2007.11150), r²SCAN put the d states of Zn and Cd 1.6 to 3.2 eV too high.", "Energies are from the valence-band top, and states are counted down to −12 eV, or −17 for Bi 6s and Cd 4d. A shell may have gaps between its marks, so its centre is a mean and needn't be a level. Weight in a distant band can pull a mark far out, and the centre too.", "The shares of the highest filled and the lowest empty state are means over any states that are degenerate with them. Those within 0.3 eV can differ, since a flatter band nearby can outweigh that state.", "These states are calculated without spin–orbit coupling, which would split Bi 6p.", "The remaining notes are on the crystal's structure and ground state.", "Without spin–orbit coupling, the gap in r²SCAN of a compound of Pb, Bi or Po can be far wider than the real one, as it is in PbTe and Bi₂Te₃.", "With spin–orbit coupling a gap in r²SCAN is usually too narrow, so it needn't be nearer the real one than the gap without."], "caution": "Some of these results are doubtful; see the notes after them.", "values": {"filled_shells": {"Bi 6s": {"electrons_per_atom": 1.9, "centre_eV": -7.21, "lower_mark_eV": -9.1, "upper_mark_eV": -0.3}, "Bi 6p": {"electrons_per_atom": 0.9, "centre_eV": -3.95, "lower_mark_eV": -5.3, "upper_mark_eV": -2.8}, "Cd 4d": {"electrons_per_atom": 9.9, "centre_eV": -5.69, "lower_mark_eV": -6.2, "upper_mark_eV": -2.9}, "F 2p": {"electrons_per_atom": 5.7, "centre_eV": -2.75, "lower_mark_eV": -4.7, "upper_mark_eV": -1.5}}, "shares_within_0.3_eV_of_the_valence_band_top_percent": {"F 2p": 72, "Bi 6s": 23, "Cd 4d": 4, "the rest": 1}, "shares_within_0.3_eV_of_the_conduction_band_bottom_percent": {"Bi 6p": 43, "F 2p": 13, "the rest": 44}, "shares_of_the_highest_filled_state_percent": {"F 2p": 72, "Bi 6s": 23, "Cd 4d": 4, "the rest": 1}, "shares_of_the_lowest_empty_state_percent": {"Bi 6p": 43, "F 2p": 12, "the rest": 45}}, "structure": {"cell": {"a": 5.427, "c": 9.961}, "sites": [["Li", "2c", "1/3", "2/3", 0.25], ["Bi", "2b", 0, 0, 0], ["Cd", "2d", "2/3", "1/3", 0.25], ["F", "12i", 0.0255, 0.3533, 0.1338]], "relaxed_in": "r²SCAN", "starting_structure": "a calculated one from the Alexandria database"}, "ground_state": {"method": "r²SCAN", "program": "our DFT code", "energy_above_hull_meV_per_atom": 58, "magnetic_order": "none"}, "notes_on_the_results": {"notes": ["The rest of the states lies in shells that aren't named, such as most elements' outer s, or in no orbital, as between the atoms. At the conduction-band bottom it is so large that the named shells are a poor description. Most metals' empty p shells aren't projected on, so their neighbours' counts and shares take in part of that weight."]}, "run_times": {"this_property": ["Our DFT code, r²SCAN single point with density of states (18 atoms, 108 k-points, 864-point k-mesh for the density of states): 25 s on 16 vCPUs (Intel Xeon)."]}}